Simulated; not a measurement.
{"formula": "Fe5CoRh2", "space_group": "I4/mmm", "property": "electric field gradients and quadrupole couplings", "method": {"name": "r²SCAN", "program": "our DFT code", "known_error": "In our tests on 74 crystals, none a known magnet or with a U, 83 quadrupole couplings lay typically 10% from the measured ones, but small ones can be far off, and in four salts with nearly degenerate d orbitals Fe's Mössbauer splittings were mostly 1.6 to 3 times too large."}, "notes": ["The gradients are for atoms at rest. Vzz is the tensor's principal value of largest size. A coupling is the size of eQVzz/h, for the isotope's tabulated quadrupole moment Q (Stone, IAEA, INDC(NDS)-0833, 2021). A site's number counts its element's sites in the structure's order.", "The gradients are those of the magnetic state, whose order, uneven filling of the orbitals or slight distortion can give a site a gradient or an asymmetry that the structure's symmetry forbids. Where it makes a site's atoms differ, the largest is given. An NQR line leaves out the hyperfine field of that order, which would split it.", "The remaining notes are on the crystal's structure and ground state.", "r²SCAN puts the magnetic metals Cr, Fe and Co too low in energy beside many of their compounds, so one that has been made can seem unstable, most of all where that element is among its competing phases.", "r²SCAN can give a metal moments that are too large, or that the real one lacks, and can choose the wrong order."], "caution": "Some of these results are doubtful; see the notes after them.", "values": {"sites": {"Fe1": {"Vzz_1e21_V_per_m2": -0.48, "asymmetry": 0.0}, "Fe2": {"Vzz_1e21_V_per_m2": 0.98, "asymmetry": 0.59}, "Co": {"Vzz_1e21_V_per_m2": 0.22, "asymmetry": 0.0, "Vzz_axis": "along c", "isotope": "59Co", "quadrupole_coupling_size_MHz": 2.22, "highest_NQR_line_MHz": 0.476}, "Rh": {"Vzz_1e21_V_per_m2": 1.11, "asymmetry": 0.0}}}, "structure": {"cell": {"a": 4.124, "c": 11.74}, "sites": [["Fe", "2a", 0, 0, 0], ["Fe", "8g", 0, 0.5, 0.1186], ["Co", "2b", 0, 0, 0.5], ["Rh", "4e", 0, 0, 0.2507]], "relaxed_in": "r²SCAN", "starting_structure": "a calculated one from the Alexandria database"}, "ground_state": {"method": "r²SCAN", "program": "our DFT code", "energy_above_hull_meV_per_atom": 2, "magnetic_order": "ferromagnetic"}, "repeats": [{"of": "a calculation of field gradients", "report": ["Electric field gradients at Co, by VASP in r²SCAN, for the crystal at rest. Vzz is the tensor's principal value of largest size, in 10²¹ V/m², and η its asymmetry. C_Q is the size of eQVzz/h, for ⁵⁹Co, which has spin 7/2 and Q = +420 mb. Every atom is held where it was in our DFT code's calculation of the field gradients.", "Co: Vzz = +0.28 along c and η = 0, so ⁵⁹Co has C_Q = 2.81 MHz and its highest NQR line at 0.603 MHz.", "Vzz at other sites: Fe1 −0.43, Fe2 +1.06, Rh +0.90.", "In our tests in r²SCAN, gradients of under 10²¹ V/m² differed between the two codes by 0.09 × 10²¹ or more at one site in ten.", "The number of sites follows from the structure, which the repeat holds, so it isn't checked."]}], "notes_on_the_results": {"notes": ["By Löwdin's projections, Co's d orbitals hold 7.77 electrons, and dxy + dx²−y² − (dxz + dyz)/2 − dz² is −0.02, with z along the axis of Vzz. These counts move charge from anions to cations, so they compare only between sites with like neighbours, and to about 0.03 electron. A positive imbalance makes Vzz more positive, but uneven p orbitals, which aren't counted, often outweigh it.", "At Fe1, Fe2 and Rh, a coarser mesh of k-points may change the gradient by up to a quarter, or by 0.04 × 10²¹ V/m² where it is small.", "The remaining notes are on the crystal's structure and ground state.", "The ground state leaves out spin–orbit coupling, which is strong on Rh, and can change or remove the moments, and with them the order and any gap."]}, "run_times": {"this_property": ["Our DFT code, r²SCAN single point with electric field gradients, 2 runs (8 atoms, spin-polarised): 38 s (1,944 k-points) and 70 s (4,000 k-points) on 16 vCPUs (AMD EPYC).", "Our DFT code, r²SCAN single point (8 atoms, 864 k-points, spin-polarised): 76 s on 4 vCPUs (AMD EPYC).", "Together these used 34 vCPU-minutes."]}}